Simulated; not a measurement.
{"formula": "Ag3Cl3F", "space_group": "Cmcm", "property": "magnetic ground state among collinear orders", "method": {"name": "r²SCAN+rVV10", "program": "dft", "known_error": "On oxides and halides that come out as metals without a U in our tests, it told rightly whether a magnet has a net moment or is an antiferromagnet in 25 of 44, and gave moments to 32 of 38 that have no magnetic order. Its competing phases and elements may have used any of our builds. Put on one zero, their energies agreed within 0.13 meV per atom in nine of ten, but about one magnetic run in fifty ended in another state."}, "notes": ["The moments are spins alone, and a site's is that within a sphere whose radius is about 0.4 of its atom's shortest bond.", "A label such as Ag1 counts that element's sites, in the structure's order.", "Without a U, r²SCAN+rVV10 can turn an insulating oxide or halide with moments into a metal.", "r²SCAN+rVV10 can give a metal moments that are too large, or that the real one lacks, and can choose the wrong order."], "caution": "Some of these results are doubtful; see the notes after them.", "structure": {"cell": {"a": 9.433, "b": 11.666, "c": 5.214}, "sites": [["Ag", "4c", 0, 0.1344, 0.25], ["Ag", "8g", 0.2254, 0.3771, 0.25], ["Cl", "4c", 0, 0.8819, 0.25], ["Cl", "8g", 0.2274, 0.6238, 0.25], ["F", "4c", 0, 0.3407, 0.25]], "relaxed_in": "r²SCAN+rVV10", "starting_structure": "a calculated one from the Alexandria database"}, "values": {"magnetic_order": "ferromagnetic", "kind_of_order_is_decided_in_this_method": false, "net_moment_μB_per_formula_unit": 0.35, "magnetisation_T": 0.028, "site_moments_μB": {"Ag1": 0.14, "Cl1": 0.07, "Cl2": 0.04}, "spin_polarisation_at_fermi_level_percent": -22}, "ground_state": {"method": "r²SCAN+rVV10", "program": "dft", "energy_above_hull_meV_per_atom": 23}, "notes_on_the_results": {"notes": ["The polarisation is averaged over about 0.1 eV, and is negative since it favours the minority spin.", "The crystal's relaxation moved far from the starting structure.", "The crystal's strongest bonds, judged by their lengths, formed layers before its relaxation, and now form a three-dimensional network.", "The magnetic order is undecided, since a rougher run with opposed spins, which are slight within the atomic spheres, ended near or below parallel spins and wasn't followed up. The values are for the lowest of the other states. The pairs that Cl bridges at over 140° are Ag–Cl–Ag at 5.21 Å (172°).", "No state is clearly lower than this one, of those found from ten collinear starts. One rougher run, whose opposed spins are slight within the atomic spheres, ended 0.3 meV per magnetic atom below parallel spins, and isn't counted among the other states. The atoms that count as magnetic here are 1/3 of the Ag."]}}